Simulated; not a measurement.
{"formula": "Tm3Pd4Ge4", "space_group": "Immm", "property": "relaxed structure and formation energy", "method": {"name": "r²SCAN", "program": "our DFT code", "known_error": "On compounds of trivalent lanthanides with 4f in the core in our tests, it missed measured volumes by 1.5% and five formation enthalpies by 0.1 eV per atom on average. Its competing phases and elements may have used one too. Put on one zero, their energies agreed within 0.13 meV per atom in nine of ten, but about one magnetic run in fifty ended in another state."}, "notes": ["A learned potential took the relaxation's first steps, and DFT finished it. No distortion of lower symmetry was looked for, except any that an order of spins or orbitals brings, so the crystal may be unstable against one.", "The hull is built from a list of measured and predicted phases of these elements, in the same method. Most of those were relaxed by a learned potential and then loosely by DFT, which in a few left the potential's cell as it was.", "The states at the Fermi level are averaged over about 0.1 eV.", "A label such as Tm1 counts that element's sites, in the structure's order.", "Our list of phases has no other structure of this formula, so none was compared.", "Tm is calculated as trivalent, with its 4f electrons held in the core, so their moment and levels are left out. Its PAW file is pslibrary's, regenerated with an added f projector that was set by agreement with VASP.", "Holding 4f in the core leaves false steps in formation energy from one lanthanide to the next. The energy above the hull mostly cancels these steps. A frozen 4f shell overstates the lanthanides' contraction. In our r²SCAN tests against measured cells, insulators' volumes were typically 2% too large with Pr or Nd and 1 to 2% too small with Dy to Tm, against 0.5% too large with Y, La or Lu."], "structure": {"cell": {"a": 4.115, "b": 7.029, "c": 13.781}, "sites": [["Tm", "2a", 0, 0, 0], ["Tm", "4j", 0.5, 0, 0.3739], ["Pd", "8l", 0, 0.2986, 0.3246], ["Ge", "4h", 0, 0.1875, 0.5], ["Ge", "4i", 0, 0, 0.2182]], "relaxed_in": "r²SCAN", "before_relaxation": {"source": "a measured one from the Crystallography Open Database", "space_group": "Immm", "cell": {"a": 4.169, "b": 6.918, "c": 13.921}, "sites": [["Tm", "2a", 0, 0, 0], ["Tm", "4j", 0.5, 0, 0.3733], ["Pd", "8l", 0, 0.3013, 0.3276], ["Ge", "4h", 0, 0.1873, 0.5], ["Ge", "4i", 0, 0, 0.2172]]}}, "values": {"formation_energy_eV_per_atom": -0.952, "energy_above_hull_meV_per_atom": 0, "band_gap_eV": 0.0, "states_at_fermi_level_per_eV_per_atom": 0.55, "unenhanced_sommerfeld_coefficient_mJ_per_K2_per_mol_of_atoms": 1.3, "density_g_per_cm3": 10.19, "volume_Å3_per_atom": 18.12, "magnetic_order_without_4f_moments": "none", "dimensions_of_bonding": 3, "is_polar": false, "nearest_neighbours_Å": {"Pd–Ge": 2.54, "Tm–Ge": 2.97}, "neighbours": {"Tm1": "6 Ge at 3.01 Å and 8 Pd at 3.48 Å", "Tm2": "6 Ge (2 at 2.97 and 4 at 3.00 Å), 6 Pd (4 at 3.02 and 2 at 3.08 Å) and 1 Tm at 3.47 Å", "Pd": "4 Ge (1 at 2.54, 1 at 2.56 and 2 at 2.57 Å), 3 Pd (1 at 2.83 and 2 at 2.99 Å) and 5 Tm (2 at 3.02, 1 at 3.08 and 2 at 3.48 Å)", "Ge1": "2 Pd at 2.54 Å, 1 Ge at 2.64 Å and 6 Tm (4 at 3.00 and 2 at 3.01 Å)", "Ge2": "6 Pd (2 at 2.56 and 4 at 2.57 Å) and 3 Tm (2 at 2.97 and 1 at 3.01 Å)"}, "lowest_mixture_of_other_formulas": [{"formula": "TmPdGe", "space_group": "Pmmn", "share_of_atoms": 0.818, "formation_energy_eV_per_atom": -1.057, "structure_is_by_analogy": true}, {"formula": "PdGe", "space_group": "Pnma", "share_of_atoms": 0.182, "formation_energy_eV_per_atom": -0.418, "structure_is_from": "the Materials Project"}], "energy_above_that_mixture_meV_per_atom": -11}, "measured": ["Measured at an unlisted temperature: a = 4.169 Å, b = 6.918 Å and c = 13.921 Å (Zeitschrift für Kristallographie 205, 331, 1993; COD 8104485). The relaxed volume is 0.7% smaller. In the measured cell, the relaxed fractional coordinates put every atom within 0.05 Å of its measured place.", "Measured: volume 18.25 Å³/atom (diffraction)."], "notes_on_the_results": {"notes": ["The formation energy is relative to hcp Tm (taken without spin, though weak 5d moments would lower it by about 25 meV per atom), fcc Pd (ferromagnetic in r²SCAN, unlike the real metal; the moments lower it by about 10 meV per atom) and diamond Ge.", "The relaxed crystal is itself among the listed phases, one from the Materials Project, and the Materials Project or the COD lists a sample in its space group.", "No lower state came from starting with parallel or opposed spins."]}, "run_times": {"relaxation_and_ground_state": ["Our DFT code, r²SCAN single point, 9 runs (11 atoms): from 13 s (160 k-points, light settings) to 34 s (160 k-points, spin-polarised, light settings) on 4 vCPUs (AMD EPYC), summing to 3.3 min.", "Our DFT code, r²SCAN single point, 3 runs (spin-polarised, light settings): from 8 s (11 atoms, 160 k-points) to 25 s (22 atoms, 96 k-points) on 16 vCPUs (AMD EPYC), summing to 50 s.", "Our DFT code, r²SCAN relaxation (11 atoms, 192 k-points, 5 steps): 10 s on 16 vCPUs (AMD EPYC).", "Our DFT code, r²SCAN single point with band energies (11 atoms, 240 k-points, bands at 171 k-points): 18 s on 16 vCPUs (AMD EPYC).", "Together these used 34 vCPU-minutes."]}}